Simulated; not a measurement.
{"formula": "Ba4SnBi4", "space_group": "P4_2/nmc", "property": "orbital make-up of the electronic states", "method": {"name": "r²SCAN+rVV10, with Löwdin's projections of the states", "program": "our DFT code", "known_error": "In our tests on 61 crystals, our DFT code and VASP agreed within 0.05 eV on a centre and 1 point on a share nine times in ten, but another choice of orbitals often changes a share by 10 to 60% of itself, and typically moves a centre by 0.1 eV, or by 0.3 for an early metal's d and 0.7 for a metal's p."}, "notes": ["Our DFT code projects the states on free atoms' orbitals, made orthogonal by Löwdin's method, and our own script averages over energy, so counts and shares are approximate.", "A shell's centre is the mean energy of the middle 80% of its filled states, over all its element's atoms, and its marks are the means around their 10% and 90% points. Its count includes its share of the bonds, so a formally empty shell has one too.", "Energies are from the Fermi level, and states are counted down to −17 eV. A shell may have gaps between its marks, so its centre is a mean and needn't be a level. Weight in a distant band can pull a mark far out, and the centre too.", "Densities of states are of both spins, and are converged to about 5%, except beside narrow peaks and in dips. Those at the Fermi level are averaged over about 0.1 eV, so beside a steep edge they take in its tail.", "The rest of the states lies in shells that aren't named, such as most elements' outer s, or in no orbital, as between the atoms. Most metals' empty p shells aren't projected on, so their neighbours' counts and shares take in part of that weight.", "The empty d shell of Ba is projected on for the shares, and not for the counts.", "The d shell of Ba is wide enough to take in part of the neighbours' states, so its weight at the Fermi level can be too high.", "These states are calculated without spin–orbit coupling, which would split Ba 5p, Bi 6p and Sn 5p."], "caution": "The crystal's structure or ground state is in some doubt; see the notes after the results.", "values": {"filled_shells": {"Ba 5p": {"electrons_per_atom": 6.0, "centre_eV": -13.82, "lower_mark_eV": -14.0, "upper_mark_eV": -13.6}, "Sn 5s": {"electrons_per_atom": 1.4, "centre_eV": -7.81, "lower_mark_eV": -11.2, "upper_mark_eV": -6.8}, "Sn 5p": {"electrons_per_atom": 2.6, "centre_eV": null, "lower_mark_eV": null, "upper_mark_eV": -2.2}, "Bi 6s": {"electrons_per_atom": 1.8, "centre_eV": -10.23, "lower_mark_eV": -11.1, "upper_mark_eV": -8.4}, "Bi 6p": {"electrons_per_atom": 4.4, "centre_eV": -1.4, "lower_mark_eV": -3.5, "upper_mark_eV": -0.5}}, "states_at_the_fermi_level_per_eV_per_atom": 0.08, "mean_states_per_eV_per_atom_in_ranges_from_the_fermi_level": {"−1.5 to 0 eV": 0.96, "−0.3 to 0 eV": 0.19, "0 to 0.3 eV": 0.079, "0 to 1.5 eV": 0.33}, "shares_at_the_fermi_level_percent": {"Bi 6p": 62, "Ba 5d": 28, "Sn 5s": 3, "Sn 5p": 1, "Bi 6s": 1, "the rest": 4}, "states_at_the_fermi_level_per_eV_per_atom_of_its_element": {"Ba 5d": 0.05, "Sn 5s": 0.025, "Sn 5p": 0.008, "Bi 6s": 0.001, "Bi 6p": 0.11}}, "structure": {"origin_choice": 2, "cell": {"a": 10.207, "c": 7.41}, "sites": [["Ba", "8g", 0.25, 0.0133, 0.5548], ["Sn", "2a", 0.75, 0.25, 0.75], ["Bi", "8g", 0.25, 0.5106, 0.0348]], "relaxed_in": "r²SCAN+rVV10", "starting_structure": "a calculated one from the Alexandria database"}, "ground_state": {"method": "r²SCAN+rVV10", "program": "our DFT code", "energy_above_hull_meV_per_atom": 41, "magnetic_order": "none"}, "notes_on_the_results": {"notes": ["Part of Sn 5p lies far down, among the s bands, which pull its lower mark down to −10.6 eV, and can pull its centre too, which comes out at −3.73 eV, so neither is given as a value.", "Within 1.5 eV of the Fermi level the density of states, per eV and atom and averaged over about 0.1 eV, is highest (1.53) at −0.80 eV. It stays above half of that from −1.68 to −0.48 eV, which reaches beyond those 1.5 eV. Within 1.5 eV of the Fermi level it is lowest (0.059) at +0.05 eV.", "The remaining notes are on the crystal's structure and ground state.", "The ground state's bands, in r²SCAN+rVV10, touch or overlap only slightly, and that functional can close a real gap.", "Spin–orbit coupling takes the ground state's density of states at the Fermi level from 0.08 to 0.13 per eV per atom."]}, "run_times": {"this_property": ["Our DFT code, r²SCAN+rVV10 single point with density of states, 2 runs (18 atoms, 80 k-points, 441-point k-mesh for the density of states): 45 to 55 s each on 16 vCPUs (AMD EPYC).", "Of these, the runs added for the analysis of the shells (methods run: r²SCAN+rVV10) used 15 vCPU-minutes.", "Of these, the runs added for the analysis of the Fermi level (methods run: r²SCAN+rVV10) used 12 vCPU-minutes.", "A calculation may also rest on runs that weren't added for it."]}}